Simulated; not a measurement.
{"formula": "MgCrRu2", "space_group": "P4/mmm", "property": "relaxed structure and formation energy", "method": {"name": "r²SCAN", "program": "dft", "known_error": "On magnetic metals in our tests, it missed measured formation enthalpies by 0.08 eV per atom and volumes by 2% on average. Its competing phases and elements may have used any of our builds. Put on one zero, their energies agreed within 0.13 meV per atom in nine of ten, but about one magnetic run in fifty ended in another state."}, "notes": ["A learned potential took the relaxation's first steps, and DFT finished it. No distortion of lower symmetry was looked for, except any that an order of spins or orbitals brings, so the crystal may be unstable against one.", "The hull is built from a list of measured and predicted phases of these elements, in the same method. Most of those were relaxed by a learned potential and then loosely by DFT, which in a few left the potential's cell as it was.", "In our tests the cohesive energies of 22 transition metals missed by 0.4 eV per atom on average, and a compound carries its elements' errors in proportion.", "The states at the Fermi level are averaged over about 0.1 eV.", "r²SCAN puts the magnetic metals Cr, Fe and Co too low in energy beside many of their compounds, so one that has been made can seem unstable, most of all where that element is among its competing phases. In our tests, the formation energies of CoSb, Co₂P, Zr₂Co, HfCo₂, FeGe, FeSi and Cr₃Si lay about 0.1 to 0.2 eV per atom above measured ones, but those of Pt's alloys with Cr or Fe (CrPt₃, FePt, FePt₃ and Fe₃Pt) lay about as far below.", "r²SCAN can give a metal moments that are too large, or that the real one lacks, and can choose the wrong order."], "caution": "Some of these results are doubtful; see the notes after them.", "structure": {"cell": {"a": 2.951, "c": 6.326}, "sites": [["Mg", "1a", 0, 0, 0], ["Cr", "1b", 0, 0, 0.5], ["Ru", "2h", 0.5, 0.5, 0.2746]], "relaxed_in": "r²SCAN", "before_relaxation": {"source": "a calculated one from the Alexandria database", "space_group": "P4/mmm", "cell": {"a": 2.977, "c": 6.343}, "sites": [["Mg", "1a", 0, 0, 0], ["Cr", "1b", 0, 0, 0.5], ["Ru", "2h", 0.5, 0.5, 0.2752]]}}, "values": {"formation_energy_eV_per_atom": 0.059, "energy_above_hull_meV_per_atom": 117, "cohesive_energy_eV_per_atom": 4.39, "band_gap_eV": 0.0, "states_at_fermi_level_per_eV_per_atom": 0.76, "unenhanced_sommerfeld_coefficient_mJ_per_K2_per_mol_of_atoms": 1.78, "density_g_per_cm3": 8.39, "volume_Å3_per_atom": 13.77, "magnetic_order": "antiferromagnetic", "kind_of_order_is_decided_in_this_method": false, "net_moment_μB_per_formula_unit": 0.0, "dimensions_of_bonding": 3, "is_polar": false, "nearest_neighbours_Å": {"Cr–Ru": 2.53, "Mg–Ru": 2.72}, "neighbours": {"Mg": "8 Ru at 2.72 Å and 4 Mg at 2.95 Å", "Cr": "8 Ru at 2.53 Å and 4 Cr at 2.95 Å", "Ru": "4 Cr at 2.53 Å, 4 Mg at 2.72 Å and 5 Ru (1 at 2.85 and 4 at 2.95 Å)"}, "shortest_distances_of_other_pairs_Å": {"Mg–Cr": 3.16}, "lowest_mixture_of_other_formulas": [{"formula": "Mg3Ru2", "space_group": "P4_132", "share_of_atoms": 0.417, "formation_energy_eV_per_atom": -0.138, "structure_is_from": "the Materials Project"}, {"formula": "Ru", "share_of_atoms": 0.333}, {"formula": "Cr", "share_of_atoms": 0.25}], "energy_above_that_mixture_meV_per_atom": 117}, "notes_on_the_results": {"notes": ["The formation energy is relative to hcp Mg, antiferromagnetic bcc Cr and hcp Ru.", "Another structure of this formula, one built by analogy with a form of MgVRu₂, in space group Fm-3m, lies 65 meV per atom above the crystal.", "The magnetic order is undecided, since the lowest states are too close to rank with confidence."]}, "run_times": {"relaxation_and_ground_state": ["The learned potential PET-OMat, first guess at the structure, which DFT may not use (4 atoms): 9 s on 4 vCPUs (Intel Xeon).", "r²SCAN single point, 17 runs: from 4 s (4 atoms, 192 k-points, spin-polarised) to 23 s (8 atoms, 384 k-points, spin-polarised, light settings) on 4 vCPUs, summing to 3.5 min.", "r²SCAN single point, 5 runs (spin-polarised): from 12 s (16 atoms, 250 k-points, light settings) to 64 s (16 atoms, 1,024 k-points) on 16 vCPUs (AMD EPYC), summing to 2.0 min.", "r²SCAN relaxation, 2 runs (4 atoms, spin-polarised): 15 s (648 k-points, 5 steps) and 23 s (576 k-points, 8 steps) on 4 vCPUs.", "r²SCAN relaxation, 10 runs (spin-polarised): from 12 s (8 atoms, 288 k-points, 8 steps) to 87 s (16 atoms, 1,024 k-points, 4 steps) on 16 vCPUs (AMD EPYC), summing to 4.6 min.", "r²SCAN single point, 3 runs (4 atoms, spin-polarised, light settings): from 14 s (648 k-points) to 24 s (800 k-points) on 4 vCPUs, summing to 55 s.", "r²SCAN single point with band energies (8 atoms, 2,048 k-points, bands at 207 k-points, spin-polarised): 20 s on 16 vCPUs (AMD EPYC).", "Together these used 2.2 vCPU-hours."]}}